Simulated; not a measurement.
{"formula": "BaFe2Se3", "space_group": "Pmc2_1", "property": "the elastic constants, and the bulk, shear and Young's moduli, in a hybrid", "method": {"name": "small strains in a hybrid, starting from the crystal as relaxed in B3LYP", "program": "dft", "run_in": "B3LYP", "as_run": ["There are no elastic constants in B3LYP. We keep it to crystals with fewer electrons or more symmetry."], "in_general": "The crystal is strained slightly along each independent direction, in the hybrid that relaxed it and its own magnetic order. Each cell's atoms are relaxed on a coarse k-mesh, and r²SCAN's change of stress on a fine one corrects for that, except in a magnetic or correlated insulator, or where a strain nearly closes r²SCAN's gap. The moduli are Hill's means at 0 K. The DFT code relaxes the crystal and each strained cell's atoms, and gives the stresses. Our own scripts combine them and fit the constants."}, "values": {"bulk_modulus_in_GPa": null, "shear_modulus_in_GPa": null, "Young's_modulus_in_GPa": null}, "structure": {"cell": {"a": 5.474, "b": 9.4, "c": 13.032}, "sites": [["Ba", "2a", 0, 0.2322, 0], ["Ba", "2b", 0.5, 0.2537, 0.3439], ["Fe", "4c", 0.267, 0.1154, 0.6655], ["Fe", "4c", 0.2675, 0.4002, 0.7002], ["Se", "2a", 0, 0.0687, 0.2449], ["Se", "2a", 0, 0.2848, 0.5715], ["Se", "2a", 0, 0.4888, 0.3317], ["Se", "2b", 0.5, 0.0035, 0.5275], ["Se", "2b", 0.5, 0.2269, 0.8138], ["Se", "2b", 0.5, 0.4138, 0.1104]], "relaxed_in": "B3LYP", "starting_structure": "a measured one from the Crystallography Open Database"}, "notes_on_the_results": {"notes": ["There are no elastic constants in B3LYP. We keep it to crystals with fewer electrons or more symmetry."]}}